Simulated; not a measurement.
{"material": "amorphous SiO₂/largely crystalline HfO₂ with an oxide layer of Tc, at 10.9×10¹⁴ cations/cm²", "family": "thinner and thicker dipole layers between amorphous silica and largely crystalline hafnia", "design": {"dopant": "Tc", "codopant": null, "share": 50, "cations": 12}, "added_cations_1e14_per_cm2": {"Tc": 10.88}, "method": "Learned potentials made this structure. NEP89 quenched the two films, and PET-MAD relaxed them, and then, with every mass set to 25 u, melted the middle of the stack at 5000 K, held it at 3200 K for 4.5 ps, cooled it to 1400 K in 9 ps and then to 100 K, and relaxed it. r²SCAN at 500 eV (PAW, Γ point, dipole correction) then relaxed it for up to 12 steps, towards 0.12 eV/Å. Atoms tagged 0 stayed where the potentials put them, and those tagged 2 moved as one body. The undoped stacks' and crystalline oxides' values were calculated beforehand in the DFT code, with the same PAW files. A threshold shift is the vacuum step of a blank, which is the same stack with a layer of HfO₂, less this stack's. In trials with Tc alone, at eight cations a cell, no chain of bonds joined the silica to the hafnia in 8 of 11 cells. The shift of such a cell is that of two separate faces with the oxide between them, and not of a bonded gate stack. The blank's layer has as many cations as this one. What HSE06 adds to the blank is taken from a blank with eight. No cell was tested for whether bonds still join the silica to the hafnia.", "check_against_measurements": "At this dose the method failed its check. With La, Al and Y, mean shifts from the blank were 0.37 V off, where predicting no shift gives 0.29, though the three came out in the measured order. From the stack with no layer, which wasn't the check's zero, they were 0.20 V off. The measured values were interpolated or scaled from other doses, and the other elements and quantities are unchecked at this one. No measured shift was compared for Tc.", "limits": "There is no silicon channel, gate metal or fixed charge, and the layer was put at the interface by hand. The potentials have no explicit long-range electrostatics. PET-MAD's energies favour large dipoles more than r²SCAN's do, so it probably exaggerates differences between layers. The slab's free faces can set its gap. The melt's height is fixed by an assumed volume for each oxide, which the added thickness mostly repeats.", "note": "This is one small glass. Its step scatters from glass to glass by 0.6 to 1.2 V, depending on the layer, so only the mean of many is a prediction. A state's shares are as the DFT code divides it among the atoms, and another division would give other shares.", "zero_of_the_shifts": "The blank only adds HfO₂ to HfO₂, which should shift nothing, yet its vacuum step lies 0.41 ± 0.05 V from that of the stack with no layer, for an unknown cause. So the zero of these shifts is unsure by about that much, and those from the blank were mostly more negative than the measured ones.", "left_out_of_the_mean_because": "the gap was under 0.2 eV", "r2SCAN": {"vacuum_step_hafnia_less_silica_eV": -3.684, "slab_gap_eV": 0.031, "highest_filled_state_shares": {"Si": 0.01, "O": 0.98, "Hf": 0.0, "Tc": 0.02}, "lowest_empty_state_shares": {"Si": 0.0, "O": 0.45, "Hf": 0.03, "Tc": 0.51}, "threshold_shift_V": 2.027, "largest_force_left_eV_per_angstrom": 0.289, "dopants": {"Tc": {"effective_coordination_number": 3.86, "oxygen_bond_angstrom": 1.719, "share_of_its_oxygens_on_Si": 0.0, "share_of_its_oxygens_on_Hf": 0.34}}, "Si_O_Si_bridges": 48, "oxygens_on_one_Si": 0, "O_O_bonds": 0}, "structure_from_the_learned_potentials": {"cell_angstrom": [10.5, 10.5, 35.0], "elements": "Si O Si Si Si O O O O Si O O Si O O O O O Si O O Si O O Si Si O Si O Si O O O O Si O O Si O Si O O O Si Si O Si Si Si O Si O O O Si O O O O O O O O Si O O O O O Si O O Hf O Hf O O O O O O Hf O O O Hf Hf O Hf O O Hf Hf Hf O O Hf O Hf O O Hf Hf Hf O Hf O O O Hf O O Hf Hf Hf O O O O O O Hf O O Hf O O O O O O O O O O Hf O O Hf Hf O O O O O O O Tc O O O O O O O O O Tc O O Tc O Tc Tc O O O Tc O O O Tc O O O O O O O Tc O Tc O O O O Tc O O O O O Tc O O Tc O O", "tags": "000010011100010000011100110110011101101110000110110000111001101111001000221212122212212122222111211121122122221122122121122111222221111112111111111111111111111111111111111111111111111111111111111111", "positions_angstrom": [[8.664, 9.329, 6.093], [10.185, 8.838, 6.032], [7.684, 6.596, 5.946], [7.259, 2.282, 8.372], [7.867, 8.843, 11.486], [2.057, 10.131, 6.014], [5.978, 1.662, 7.578], [2.68, 5.487, 11.084], [4.413, 7.364, 11.779], [2.792, 2.379, 8.94], [9.453, 3.037, 5.099], [3.985, 9.291, 7.489], [4.941, 5.082, 6.119], [10.107, 10.401, 9.264], [10.035, 4.465, 7.348], [1.264, 8.725, 8.078], [8.048, 9.364, 7.613], [1.68, 3.224, 8.145], [7.469, 8.053, 8.412], [3.633, 9.757, 12.422], [3.58, 7.288, 9.31], [2.05, 9.912, 12.055], [6.226, 5.941, 5.603], [8.746, 0.332, 5.483], [5.268, 4.351, 9.03], [3.933, 6.366, 10.616], [8.416, 2.32, 7.257], [9.16, 0.767, 10.275], [4.174, 3.176, 9.152], [5.539, 1.998, 6.032], [4.389, 0.881, 5.762], [0.364, 6.163, 12.161], [0.081, 7.982, 10.298], [7.854, 1.407, 9.572], [3.386, 0.126, 6.803], [2.222, 2.052, 10.39], [0.497, 4.908, 9.804], [2.026, 5.938, 5.967], [8.57, 10.296, 11.41], [4.826, 8.932, 11.668], [6.759, 3.714, 8.945], [6.88, 1.986, 5.11], [7.811, 8.13, 5.345], [4.512, 8.522, 8.79], [0.859, 4.606, 8.262], [10.096, 1.904, 10.917], [1.082, 2.11, 11.539], [1.22, 8.806, 6.456], [1.143, 5.04, 11.303], [5.157, 5.349, 10.286], [9.922, 4.499, 5.719], [8.8, 5.603, 5.324], [1.813, 5.718, 7.568], [5.887, 7.891, 8.272], [10.483, 7.714, 11.911], [1.095, 3.63, 12.106], [6.386, 9.025, 12.124], [4.932, 5.23, 7.723], [3.539, 5.602, 5.501], [1.923, 9.793, 10.419], [1.499, 0.874, 12.513], [0.9, 5.006, 5.203], [4.81, 9.436, 10.101], [0.718, 9.232, 9.492], [7.786, 8.18, 9.986], [3.043, 6.931, 20.85], [4.967, 3.49, 5.808], [1.839, 7.519, 5.714], [1.061, 8.727, 12.614], [8.409, 1.913, 5.686], [7.998, 6.759, 7.56], [3.024, 1.074, 8.047], [6.201, 5.162, 28.375], [7.313, 3.412, 28.084], [4.531, 10.322, 25.784], [10.034, 10.41, 27.887], [8.776, 5.365, 25.863], [7.644, 1.663, 29.898], [3.941, 6.918, 23.496], [4.835, 1.66, 29.85], [10.033, 3.405, 27.883], [3.537, 10.41, 29.474], [7.818, 6.596, 20.834], [2.065, 10.409, 28.082], [7.315, 10.415, 28.085], [1.809, 1.664, 24.488], [0.95, 1.66, 28.364], [5.839, 5.066, 26.257], [0.951, 8.66, 28.366], [2.393, 8.661, 29.896], [2.392, 1.662, 29.89], [8.789, 3.41, 29.472], [0.951, 5.158, 28.365], [7.212, 5.014, 24.647], [8.321, 3.051, 24.909], [1.736, 2.065, 22.205], [6.202, 8.664, 28.373], [3.55, 8.65, 25.57], [6.818, 8.43, 20.638], [9.721, 0.476, 21.516], [4.785, 10.413, 27.891], [9.96, 3.634, 25.848], [7.082, 3.522, 21.401], [8.788, 10.412, 29.474], [7.646, 5.161, 29.901], [10.078, 10.19, 25.723], [10.087, 1.661, 29.843], [4.836, 5.161, 29.849], [2.064, 6.91, 28.083], [6.199, 1.663, 28.374], [5.881, 10.322, 24.255], [8.152, 8.213, 18.9], [3.538, 6.909, 29.475], [3.535, 3.41, 29.474], [4.689, 7.04, 25.694], [10.032, 6.909, 27.883], [4.835, 8.66, 29.846], [3.541, 0.64, 23.459], [2.392, 5.16, 29.895], [8.843, 8.463, 25.672], [2.482, 4.918, 22.447], [8.791, 6.91, 29.474], [7.645, 8.666, 29.9], [6.369, 6.904, 24.492], [10.219, 6.917, 25.705], [3.42, 5.341, 25.437], [4.784, 6.91, 27.89], [10.087, 5.158, 29.84], [4.784, 3.41, 27.891], [2.064, 3.412, 28.078], [10.087, 8.655, 29.842], [5.159, 1.197, 15.195], [6.011, 8.71, 26.261], [2.27, 8.928, 22.5], [0.435, 1.738, 26.144], [7.281, 8.809, 24.443], [0.761, 5.157, 26.322], [7.313, 6.914, 28.09], [6.99, 1.617, 24.311], [4.549, 3.354, 25.767], [3.147, 3.278, 24.302], [9.163, 6.823, 23.748], [5.848, 3.462, 24.238], [8.716, 7.421, 16.286], [0.747, 3.638, 24.212], [1.596, 10.427, 18.208], [8.07, 2.263, 16.082], [5.432, 3.185, 18.536], [8.926, 7.943, 12.343], [5.948, 4.263, 19.956], [5.473, 7.522, 19.391], [1.603, 9.191, 15.699], [4.479, 2.621, 21.599], [0.759, 8.594, 26.282], [4.006, 5.16, 18.541], [10.319, 2.897, 17.587], [8.646, 2.778, 20.353], [3.541, 7.916, 22.114], [10.109, 7.953, 21.357], [5.883, 1.696, 26.173], [2.3, 10.379, 16.672], [0.241, 8.084, 17.949], [9.252, 7.359, 17.861], [9.208, 6.676, 21.965], [4.059, 10.008, 16.856], [7.307, 10.372, 20.328], [5.002, 8.795, 21.64], [3.311, 1.411, 21.88], [6.638, 9.893, 17.049], [3.268, 1.448, 25.925], [7.08, 1.824, 22.348], [2.143, 4.943, 24.056], [9.591, 1.591, 13.884], [2.114, 1.374, 15.918], [5.221, 6.781, 16.704], [8.388, 0.219, 24.72], [9.497, 5.614, 18.383], [5.792, 3.79, 17.02], [7.571, 8.569, 22.483], [8.715, 0.959, 20.278], [5.23, 8.844, 14.69], [0.414, 4.361, 18.134], [9.508, 0.565, 18.88], [10.168, 5.344, 21.63], [1.18, 6.447, 24.24], [6.537, 1.92, 18.832], [4.387, 6.781, 18.156], [1.234, 4.098, 19.575], [3.901, 2.477, 18.571], [7.655, 4.843, 22.694], [2.95, 7.633, 17.972], [3.292, 0.337, 20.599], [8.714, 0.981, 15.19], [1.465, 4.991, 16.993], [7.375, 10.439, 14.595], [5.656, 10.151, 15.672], [0.784, 0.02, 24.241], [9.736, 0.062, 16.181]]}, "structure_after_r2SCAN": {"cell_angstrom": [10.5, 10.5, 35.0], "elements": "Si O Si Si Si O O O O Si O O Si O O O O O Si O O Si O O Si Si O Si O Si O O O O Si O O Si O Si O O O Si Si O Si Si Si O Si O O O Si O O O O O O O O Si O O O O O Si O O Hf O Hf O O O O O O Hf O O O Hf Hf O Hf O O Hf Hf Hf O O Hf O Hf O O Hf Hf Hf O Hf O O O Hf O O Hf Hf Hf O O O O O O Hf O O Hf O O O O O O O O O O Hf O O Hf Hf O O O O O O O Tc O O O O O O O O O Tc O O Tc O Tc Tc O O O Tc O O O Tc O O O O O O O Tc O Tc O O O O Tc O O O O O Tc O O Tc O O", "tags": "000010011100010000011100110110011101101110000110110000111001101111001000221212122212212122222111211121122122221122122121122111222221111112111111111111111111111111111111111111111111111111111111111111", "positions_angstrom": [[8.664, 9.329, 6.093], [10.185, 8.838, 6.032], [7.684, 6.596, 5.946], [7.259, 2.282, 8.372], [7.873, 8.852, 11.48], [2.057, 10.131, 6.014], [5.978, 1.662, 7.578], [2.672, 5.526, 11.102], [4.442, 7.377, 11.776], [2.796, 2.38, 8.935], [9.453, 3.037, 5.099], [3.985, 9.291, 7.489], [4.941, 5.082, 6.119], [10.112, 10.405, 9.26], [10.035, 4.465, 7.348], [1.264, 8.725, 8.078], [8.048, 9.364, 7.613], [1.68, 3.224, 8.145], [7.469, 8.053, 8.412], [3.634, 9.751, 12.422], [3.578, 7.298, 9.323], [2.051, 9.904, 12.05], [6.226, 5.941, 5.603], [8.746, 0.332, 5.483], [5.267, 4.35, 9.028], [3.942, 6.371, 10.621], [8.416, 2.32, 7.257], [9.163, 0.772, 10.267], [4.173, 3.176, 9.157], [5.539, 1.998, 6.032], [4.389, 0.881, 5.762], [0.347, 6.16, 12.168], [0.078, 7.987, 10.302], [7.854, 1.404, 9.574], [3.386, 0.126, 6.803], [2.224, 2.037, 10.385], [0.5, 4.908, 9.808], [2.026, 5.938, 5.967], [8.591, 10.299, 11.413], [4.838, 8.947, 11.656], [6.759, 3.713, 8.945], [6.88, 1.986, 5.11], [7.811, 8.13, 5.345], [4.512, 8.522, 8.79], [0.859, 4.606, 8.262], [10.104, 1.906, 10.915], [1.09, 2.112, 11.532], [1.22, 8.806, 6.456], [1.144, 5.049, 11.301], [5.151, 5.345, 10.289], [9.922, 4.499, 5.719], [8.8, 5.603, 5.324], [1.813, 5.718, 7.568], [5.887, 7.891, 8.272], [10.478, 7.714, 11.909], [1.118, 3.634, 12.098], [6.395, 9.051, 12.132], [4.932, 5.23, 7.723], [3.539, 5.602, 5.501], [1.923, 9.785, 10.42], [1.502, 0.87, 12.511], [0.9, 5.006, 5.203], [4.816, 9.446, 10.095], [0.717, 9.232, 9.488], [7.785, 8.184, 9.988], [3.283, 6.662, 21.046], [4.967, 3.49, 5.808], [1.839, 7.519, 5.714], [1.061, 8.722, 12.623], [8.409, 1.913, 5.686], [7.998, 6.759, 7.56], [3.024, 1.074, 8.047], [6.046, 4.978, 28.608], [7.158, 3.228, 28.318], [4.408, 10.156, 26.041], [9.879, 10.226, 28.12], [8.578, 5.132, 26.331], [7.488, 1.479, 30.132], [3.869, 6.922, 23.769], [4.68, 1.476, 30.084], [9.878, 3.221, 28.116], [3.382, 10.225, 29.707], [7.844, 6.474, 20.886], [1.91, 10.225, 28.315], [7.159, 10.23, 28.318], [1.642, 1.516, 24.713], [0.794, 1.475, 28.597], [5.702, 4.889, 26.464], [0.796, 8.476, 28.6], [2.238, 8.476, 30.129], [2.237, 1.478, 30.123], [8.634, 3.226, 29.705], [0.796, 4.974, 28.598], [7.133, 4.913, 24.861], [8.191, 2.968, 25.003], [1.527, 1.989, 22.38], [6.047, 8.48, 28.606], [3.399, 8.508, 25.877], [6.917, 8.384, 20.805], [9.479, 0.862, 21.781], [4.63, 10.228, 28.124], [9.768, 3.451, 26.088], [6.3, 3.436, 21.783], [8.633, 10.228, 29.707], [7.49, 4.977, 30.134], [9.958, 9.991, 25.916], [9.932, 1.476, 30.076], [4.68, 4.977, 30.082], [1.908, 6.726, 28.316], [6.044, 1.479, 28.607], [5.705, 10.192, 24.471], [8.425, 8.411, 19.28], [3.382, 6.725, 29.708], [3.38, 3.226, 29.707], [4.557, 6.909, 25.914], [9.877, 6.724, 28.116], [4.68, 8.475, 30.079], [3.38, 0.554, 23.538], [2.237, 4.975, 30.128], [8.74, 8.258, 25.694], [2.34, 4.874, 22.797], [8.636, 6.726, 29.708], [7.49, 8.482, 30.133], [6.252, 6.787, 24.774], [9.991, 6.691, 25.956], [3.25, 5.233, 25.686], [4.629, 6.726, 28.123], [9.932, 4.974, 30.073], [4.629, 3.226, 28.124], [1.909, 3.227, 28.311], [9.932, 8.471, 30.076], [5.501, 1.782, 15.549], [5.877, 8.566, 26.504], [2.259, 8.789, 22.407], [0.288, 1.555, 26.367], [7.109, 8.688, 24.606], [0.635, 4.932, 26.524], [7.158, 6.729, 28.323], [6.859, 1.473, 24.508], [4.443, 3.21, 25.979], [2.969, 3.152, 24.582], [8.898, 6.078, 24.106], [5.684, 3.331, 24.401], [8.48, 8.042, 16.469], [0.558, 3.468, 24.439], [1.628, 10.911, 18.224], [8.364, 2.808, 16.125], [5.101, 3.39, 18.645], [8.923, 7.951, 12.351], [5.58, 4.342, 20.166], [5.625, 7.723, 19.444], [1.842, 9.637, 15.729], [4.247, 2.707, 21.865], [0.565, 8.375, 26.526], [3.994, 5.588, 18.497], [10.535, 3.222, 17.878], [7.901, 2.895, 20.607], [3.581, 7.774, 22.261], [10.147, 7.288, 22.057], [5.746, 1.566, 26.398], [2.415, 10.871, 16.728], [0.255, 8.601, 17.792], [9.304, 7.811, 17.887], [8.966, 6.114, 22.226], [4.182, 10.525, 17.046], [7.142, 10.371, 20.597], [5.04, 8.671, 21.857], [3.11, 1.403, 22.035], [6.824, 10.221, 17.232], [3.116, 1.242, 26.104], [6.796, 1.667, 22.579], [1.929, 4.809, 24.39], [9.758, 1.966, 13.885], [2.282, 1.852, 15.94], [5.076, 7.34, 16.68], [8.238, 0.087, 25.003], [9.637, 6.021, 18.106], [5.74, 4.022, 17.234], [7.562, 8.32, 22.734], [8.369, 1.169, 20.567], [5.372, 9.505, 14.791], [0.592, 4.778, 18.12], [9.193, 0.965, 19.143], [9.741, 4.694, 21.825], [0.997, 6.322, 24.5], [5.912, 1.934, 18.998], [4.394, 7.21, 18.203], [1.332, 4.882, 19.631], [3.467, 2.98, 18.517], [7.148, 4.865, 22.808], [2.991, 8.143, 18.303], [3.181, 0.415, 20.7], [8.928, 1.457, 15.271], [1.666, 5.204, 16.915], [7.565, 10.93, 14.815], [5.781, 10.661, 15.947], [0.684, -0.157, 24.456], [9.974, 0.558, 16.279]]}, "run_times": ["melt and quench of 2 cells with the learned potential PET-MAD, 64 runs (198 atoms): 2,517 to 8,341 s each on 4 vCPUs (AMD EPYC, Intel Xeon).", "r²SCAN relaxation, 91 runs (198 atoms): 390 to 1,770 s each on 16 vCPUs (AMD EPYC, Intel Xeon).", "HSE06 single point (198 atoms): 1,706 s on 16 vCPUs (AMD EPYC).", "r²SCAN relaxation, 2 runs (198 atoms): 1,779 to 1,845 s each on 16 vCPUs (AMD EPYC, Intel Xeon)."]}